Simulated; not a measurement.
{"formula": "Zr2Te3", "space_group": "R-3", "property": "vacancy", "of": {"defect": "Zr vacancy", "site": ["Zr", "3a", 0, 0, 0], "charge": 0}, "method": {"name": "r²SCAN+rVV10 supercell, relaxed in a fixed cell", "program": "dft", "known_error": "In 25 pure metals the vacancy's energy was 0.3 eV from the measured one on average and up to 1.1 eV off; no alloy or metallic compound was checked, and of magnetic compounds only two oxides, whose O vacancies were 0.3 and 0.9 eV too high."}, "notes": ["It is in a supercell of 50 atoms that repeats every 10.5 Å.", "In the compound the chemical potential of Zr is at most its element's, and wherever it is lower, the vacancy costs less by as much.", "An element's sites are numbered in the order in which the structure lists them.", "The values leave out spin–orbit coupling."], "values": {"formation_energy_with_its_atom_put_in_its_element_eV": 1.12, "the_same_with_no_atom_moved_eV": 1.32, "element_as": "ω-Zr (space group P6/mmm, lower in r²SCAN+rVV10 than its usual form)", "change_of_net_moment_muB": 0.0}, "structure": {"cell": {"a": 6.984, "c": 20.132}, "sites": [["Zr", "3a", 0, 0, 0], ["Zr", "3b", 0, 0, 0.5], ["Zr", "6c", 0, 0, 0.1608], ["Te", "18f", 0.0024, 0.3486, 0.9214]], "relaxed_in": "r²SCAN+rVV10", "starting_structure": "a calculated one from the Materials Project"}, "ground_state": {"method": "r²SCAN+rVV10", "program": "dft", "energy_above_hull_meV_per_atom": 2, "magnetic_order": "none"}, "notes_on_the_results": {"notes": ["Of the sites that DFT relaxed, the cheapest is Zr1.", "Relaxing moves the nearest atoms: 6 Te by 0.06 Å inwards; 2 Zr by 0.05 Å outwards.", "A learned potential (PET-OMat) gave DFT its first guesses, and found no other low minimum by pushing the atoms around this vacancy. Also relaxed: Zr2, 0.74 eV higher (its largest move is Te's 0.11 Å). That comparison is only on the relaxation's coarser k-points. A further site was relaxed only with that potential, which puts Zr3 higher, though it can misrank them."]}, "run_times": {"this_property": ["The learned potential PET-OMat, relaxations of a supercell with a vacancy (49 atoms, 3 defect positions): 22 s on 16 vCPUs (AMD EPYC).", "r²SCAN+rVV10 relaxation in a fixed cell, 2 runs (12 k-points): 16 s (50 atoms, 4 steps) and 20 s (49 atoms, 5 steps) on 16 vCPUs (AMD EPYC).", "r²SCAN+rVV10 relaxation in a fixed cell (49 atoms, 12 k-points, 4 steps): 4 s on one H100 GPU.", "r²SCAN+rVV10 single point, 3 runs (49 atoms, 12 k-points): from 3 s to 4 s (spin-polarised) on one H100 GPU, summing to 11 s.", "r²SCAN+rVV10 single point, 4 runs (49 atoms): from 12 s (12 k-points) to 2.1 min (120 k-points) on 16 vCPUs (AMD EPYC), summing to 4.3 min.", "r²SCAN+rVV10 single point, 2 runs (10 atoms): 25 s (60 k-points) and 5.7 min (600 k-points) on 4 vCPUs (Intel Xeon).", "Together these used 1.8 vCPU-hours and 15 s of an H100.", "Its runs, timed or not, include those on the perfect crystal, but not any shared ones behind its element's energy."]}}